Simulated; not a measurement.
{"formula": "K3Na2ReO6", "space_group": "C2/m", "property": "Bader charges", "method": {"name": "r²SCAN, with Bader's analysis of the density", "program": "our DFT code", "known_error": "In our tests on over 100 crystals, our DFT code's and VASP's mean charges of an element differed by 0.01 e in the median, and by about 0.3 e at most, in perchlorates, where our DFT code's match a calculation with all the electrons."}, "notes": ["A Bader charge is not an oxidation state: in a salt it's usually smaller, and in an alloy it also counts how the atoms share the space.", "Our own script averages the atoms' charges, and gives any maximum of the density on a bond between two like atoms of a non-metal or metalloid to those atoms.", "The values leave out spin–orbit coupling.", "The remaining notes are on the crystal's structure and ground state.", "The gap in r²SCAN is typically 20 to 30% too narrow, by our tests."], "values": {"mean_charges_e": {"K": 0.83, "Na": 0.88, "Re": 3.09, "O": -1.22}, "mean_basin_volumes_Å3": {"K": 17.8, "Na": 8.3, "Re": 8.8, "O": 15.4}}, "structure": {"cell": {"a": 5.822, "b": 10.031, "c": 6.163, "beta": 108.08}, "sites": [["K", "2a", 0, 0, 0], ["K", "4g", 0, 0.3228, 0], ["Na", "4h", 0, 0.1658, 0.5], ["Re", "2d", 0, 0.5, 0.5], ["O", "4i", 0.2977, 0, 0.6888], ["O", "8j", 0.196, 0.3658, 0.6838]], "relaxed_in": "r²SCAN", "starting_structure": "a calculated one from the Open Quantum Materials Database"}, "ground_state": {"method": "r²SCAN", "program": "our DFT code", "energy_above_hull_meV_per_atom": 9, "magnetic_order": "none"}, "run_times": {"this_property": ["Our DFT code, r²SCAN single point with Bader charges (12 atoms, 240 k-points): 27 s on 4 vCPUs (Intel Xeon)."]}}